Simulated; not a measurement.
{"formula": "Li2IrO3", "space_group": "C2/m", "property": "the electronic and static permittivities, Born charges and optical vibrations at Γ", "method": {"name": "the dielectric response, starting from the crystal as relaxed in HSE06+D3", "program": "Our DFT code for the ground state", "in_general": "Perturbation theory gives the electronic permittivity and, except in most magnets, the Born charges. Where it can't take the ground state's functional, another stands in. Harmonic vibrations give the ions' part. Against measurements, r²SCAN's electronic permittivity was typically 5% off (HSE06's 2%), at worst 31% high or 66% low, and the top frequency 3%. Across 120 crystals, r²SCAN's static permittivity was typically 4% off below 20, and 21% above. Our DFT code gives the electrons' response and force constants. A repeat uses VASP. Our own scripts take slopes where runs give only forces or Berry phases, impose symmetry and sum rules, find the modes, and apply Gonze and Lee's formulas."}, "values": {"electronic_permittivity": null, "static_permittivity": null, "refractive_index": null, "birefringence": null, "lowest_optical_vibration_at_Γ_in_cm⁻¹": null, "highest_vibration_at_Γ_without_the_longitudinal_shift_in_cm⁻¹": null, "highest_vibration_at_Γ_with_the_longitudinal_shift_in_cm⁻¹": null}, "structure": {"cell": {"a": 5.024, "b": 8.703, "c": 5.014, "beta": 109.39}, "sites": [["Li", "2a", 0, 0, 0], ["Li", "2d", 0, 0.5, 0.5], ["Li", "4g", 0, 0.3436, 0], ["Ir", "4h", 0, 0.1687, 0.5], ["O", "4i", 0.238, 0, 0.7378], ["O", "8j", 0.2512, 0.1708, 0.2616]], "relaxed_in": "HSE06+D3", "starting_structure": "a calculated one from the Open Quantum Materials Database"}, "notes_on_the_results": {"notes": ["Permittivity: no result. Its electrons found their state only from a start with a U, so the response's own runs could settle in another."]}}